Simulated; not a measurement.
{"formula": "Ti2TcGa", "space_group": "P4/mmm", "property": "optical response and colour of a metal", "method": {"name": "r²SCAN", "program": "dft", "known_error": "In our tests on 21 metals, its reflectance near 633 nm missed the measured one by 4 percentage points in the median, but by 19 to 28 in copper, TiN and AuAl₂, and in an earlier test by 38 in VN."}, "notes": ["The spectrum is that of independent particles, without local fields or spin–orbit coupling. The free electrons' damping isn't calculated, but taken as 0.1 eV. The transitions between bands are smeared by 0.1 eV, and their lifetimes, which would smooth peaks and dips, are left out.", "A reflectance is a flat surface's at normal incidence, and the colour is that of its mirror reflection in daylight. They and ε are means over polarisations. The film is free-standing and has that mean ε, and the sunlight is AM1.5G. The sphere is far smaller than the wavelength, and a value for a range is a mean over photon energy. The dip is the lowest clear local minimum from 390 to 750 nm, and its place is only rough.", "The lowest plasmon is taken as the first energy at which ε₁ rises through zero with an ε₂ under 2, or under 5 if that zero is sharp. The strongest peak of energy loss can lie far higher. Over 8 eV ε₁ often grazes zero, so the plasmon can be many eV wide, and another zero could have counted. Its energy hasn't been tested against measurement."], "values": {"unscreened_plasma_energy_of_free_electrons_eV": 3.04, "least_unscreened_plasma_energy_over_polarisations_eV": 2.91, "polarisation_of_plasmon_and_onset": "along c", "lowest_plasmon_eV": 15.9, "interband_onset_eV": null, "reflectance_percent": {"450 nm": 55, "550 nm": 57, "633 nm": 53, "650 nm": 52}, "permittivity_at_633_nm": {"ε1": 19, "ε2": 25}, "dip_in_reflectance": {"wavelength_nm": 700, "reflectance_percent": 52}, "interband_ε2": {"0.5 eV": 27, "0.75 eV": 26, "1 eV": 29, "1.25 eV": 32, "1.5 eV": 27, "2 eV": 27, "3 eV": 30, "5 eV": 12}, "colour_CIELAB": {"L*": 80, "a*": -2, "b*": 1, "C*": 2}, "sunlight_absorbed_by_an_opaque_piece_percent": 45, "daylight_through_a_10_nm_film_percent": 14, "width_of_hyperbolic_range_eV": 0.0, "absorption_of_a_small_sphere_in_water_um2_per_um3": {"400 to 700 nm": 7.4, "700 to 1350 nm": 3.3}, "mean_interband_ε2_from_800_to_2500_nm": 28}, "structure": {"cell": {"a": 3.179, "c": 6.004}, "sites": [["Ti", "2g", 0, 0, 0.2394], ["Tc", "1c", 0.5, 0.5, 0], ["Ga", "1d", 0.5, 0.5, 0.5]], "relaxed_in": "r²SCAN", "starting_structure": "a calculated one from the Open Quantum Materials Database"}, "ground_state": {"method": "r²SCAN", "program": "dft", "energy_above_hull_meV_per_atom": 9, "magnetic_order": "none"}, "notes_on_the_results": {"notes": ["The free electrons' plasma energy is 3.04 eV (2.9 across c and 3.3 along c). The plasmon is given for light polarised along c, where the crystal conducts best. That polarisation's ε₁ first rises through zero at 0.52 eV, but with an ε₂ of 24 that is too damped to count as a plasmon. The lowest zero that is sharp, or has little loss, is the plasmon at 15.90 eV.", "Up to 8 eV, the mean ε₂ of the transitions between bands has local peaks of 32 at 1.2 eV, 31 at 2.2 eV and 30 at 3.0 eV. For light polarised along c, the ε₂ of the transitions between bands is already over 1 at 0.3 eV, the lowest energy that is looked at, so no onset is given. A clear window, in which it stays under 1 just above the plasmon, is looked for only where the plasmon lies under 5 eV.", "The absorption of a small sphere of it in water has no strong, clear peak between 0.5 and 5 eV, but rises to 46 μm² per μm³ by 5 eV. The sphere's plasmon needs ε₁ near −3.5 and a small ε₂.", "From 3.05 eV to 3.24 eV, ε₁ is negative for one polarisation and positive for another, and that is the widest of several such stretches. But to count as hyperbolic it has to be larger in size than ε₂ in both, and no such range is 0.05 eV wide. Within that stretch it comes nearest at 3.15 eV, where ε is 2.8 + 29i across c and −2.8 + 30i along c.", "The remaining notes are on the crystal's structure and ground state.", "The crystal lies 9 meV per atom above another structure of this formula, one from our own calculations in space group Cmcm."]}, "run_times": {"this_property": ["r²SCAN single point with independent-particle optics (4 atoms, 968 k-points, 484-point k-mesh for the optics, 62 bands, k·p interpolation between the k-points): 36 s on 4 vCPUs (Intel Xeon)."]}}